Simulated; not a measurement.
{"film": "Ru", "face": "Ru(10-11)", "precursor": "Ru(EtCp)(dmpd)", "co_reactants": ["H2O"], "abbreviations": {"dmpd": "2,4-dimethylpentadienyl, C7H11", "Hdmpd": "2,4-dimethyl-1,3-pentadiene, C7H12", "EtCpH": "1-ethylcyclopentadiene, C7H10", "EtCp": "ethylcyclopentadienyl, C7H9"}, "about": "A calculated cycle of thermal atomic layer deposition (ALD), in growth on one face of the film itself, so it says nothing of nucleation on another material. Its values are calculated, and use a measurement only where they say so. The precursor and the process may never have been tried, and volatility wasn't calculated. * marks an adsorbed species, (g) a gas and (s) a solid. Formulas show which atoms are joined, and no multiple bonds.", "caveat": "In rev-vdW-DF2's tests of this slab with Cl, CO and an adatom, a finer k-mesh than the energies' moved an energy of adsorption by up to 0.02 eV (1.0%), a wider cell (where the site was the same) by 0.008 eV (0.4%), and more held layers by 0.09 eV (4.8%), where the percentages are of those energies' mean size.", "series": ["Thermal ALD on Ru(10-11) with H2O, in which the metal's precursor changes", "Thermal ALD on Ru(10-11) from Ru(EtCp)(dmpd), in which the co-reactant changes", "Thermal ALD from Ru(EtCp)(dmpd) and H2O, in which the film or its face changes"], "conditions": "Ru(EtCp)(dmpd) at 10 Pa for 2 s, then H2O at 100 Pa for 10 s, each followed by 5 s in vacuum.", "method": {"slab": "The slab was cut from the crystal at rev-vdW-DF2's lattice (a = 2.711, c = 4.276 Å), and is 6.5 Å thick, with its lowest 50% of atoms held. In rev-vdW-DF2 its surface energy is 10% above that of the lowest face that was tried, (0001).", "dft": "Plane-wave PAW DFT in our DFT code. Each adsorbed fragment and each step was calculated alone on a slab about 11 to 14 Å wide. Learned potentials proposed poses and paths, and rev-vdW-DF2 gave the structures and the adsorbates' harmonic vibrations. r²SCAN+rVV10, optB88-vdW and RPBE are single points on those. optB88-vdW is close kin to rev-vdW-DF2, so their agreement shows little. RPBE has no dispersion, and can leave a molecule unbound on those structures, which acts as a false barrier to its landing, so its kinetics means little for bulky precursors.", "network": "The steps were listed by rule: the loss of each ligand, the scissions of small fragments, chosen transfers of H and of ligands, and the ways to volatile products. A step outside that list may be faster. A metal complex or silane that any of our cycles doses is taken only in the pose in which it lands, even where a step makes it on the face. Some have a form that is lower by 0.2 to about 2 eV, so such a step can be far too slow. A larger ligand breaks down only by the one or two routes that a rough search with the learned potential PET-MAD found easiest, and takes H in one order. That choice matters: for one Ru precursor, adding other cycles' carbon fragments cut the growth 7 to 600 times, and the precursor's own deposition thousands of times.", "rates": "Harmonic transition-state theory, on the adsorbates' own modes less a saddle's lowest, with those under 50 cm⁻¹ raised to that, and ideal gases with their full entropy. There's no tunnelling, and equivalent paths count once. Diffusion and a molecule's landing in its adsorbed state are assumed to have no barrier. An atom joins or leaves a solid, with no barrier, as a bare adatom. On a flat face a lone one usually lies well above the solid, so the last ligand may leave more easily at a real step or island. A metal atom can also do so with one of the face's O, as at a kink, and in a further run with one halogen. Either can give etching, which may or may not be real. Where DFT's layers of a compound film's own elements, or of Al or Zn, gather into islands, atoms also pass straight between those and the solids, which can speed etching as well as growth, though a step's values are a lone adatom's. Other atoms first have to leave theirs.", "simulation": "Our own mean-field rate equations, with 15 sites a nm² and nothing fitted to measurements, ran from the clean face for up to 100 cycles. Residues can go on building up for thousands, so even a growth that isn't marked as still changing may later fall, or stop. By-products never return, one with a metal, Si or B but no C or H leaves no faster than its vapour pressure in that functional allows (where it isn't also a reactant, and the calculated solids and 100 Pa of O2 can make it up; RPBE's is often many powers of ten above the others', and can give false etching), and the face keeps its structure. In a cycle, residues stay on top and block the face, and a solid that their chemical potentials favour is only noted. The precursor was also run by itself, on the steps that all its cycles on this face share, and once more with its metal's carbides, nitrides, oxides and phosphides free to grow and one atomic layer of the film within reach. Any carbon of its own can also become graphite, with no barrier, in a third such run, and in no other. In those three its own O, and its N except on a nitride, are crowded as its other fragments are. No other solid has a surface of its own, so the model can miss the growth of an oxide that ends a real window. The cycles ended sooner only where they repeated exactly, or were very slow to integrate. Any others are marked as still changing if their deposit varied by over 5% plus 0.005 atoms a nm² in the last 30, unless they swing. A swing's mean can depend on the time steps. Bare foreign adatoms that are under 1e-20 a site name no solid, unless the face also holds islands of them, or bare carbon chains.", "crowding": "A fragment's binding weakens as in DFT's layers of it, or of one with the same two or more atoms other than H, and steeply beyond the densest, which a small cell can make too sharp for a large ligand. Any other, and NH3, is raised by the layer's spreading pressure times its van der Waals footprint, and if it's volatile by at most its binding. Any attraction in DFT's layers is left out, unless single atoms gather into islands. A gas with a calculated vapour pressure counts as volatile above 1e-4 Pa, a sharp switch that can itself start or stop the growth. Only this cycle's own layers lend their curves, so another cycle on this face may crowd the same fragment differently. A molecule that may lie on top of the layer takes almost no room, so one that evaporates slowly can pile up past a layer. A metal complex's saddle is raised as its reactants are, and any other by the mean of its two sides. There are no hydrogen bonds between unlike species, so NH3 and H2O are hindered too much. In 5678 of our rev-vdW-DF2 calculations of a fragment or a saddle in a layer of another, made after this rule was chosen, the mean rise was 0.52 eV, and 0.80 eV by this rule, whose mean error was 0.50 eV (77% of the rises' mean size). 40% of those layers were of O, CO, Cl or F, and 75% on pure metals. A full layer can jam, since a step's products need their whole size in it, which can give a false lack of growth. Growth can be very sensitive to those sizes: making one residue 7% smaller cut one cycle's a hundredfold, and giving fragments that differ only in H their own sizes, in place of one, moved some onsets by over 200 K, in several functionals alike. The model also assumes that H crowds only H, that bare metal atoms crowd only each other, that a co-reactant's own O, N, halogen, Si, B, Al or Zn species crowd only each other (but for O beside a halide or oxide precursor), and that all the rest crowd each other. In DFT's layers those groups do crowd each other. The assumption stands in for a real layer's defects and for reactions on top of it, so the groups' amounts can add up to more than a real face holds. One further run has a single group. Where a layer was calculated in two cells, and its lone fragment binds more strongly in the wider one than in the narrower, that gain is left out, as is any smaller repulsion."}, "checks_against_measurements": ["This model missed our pass mark against published processes (70% of each outcome right, and temperatures within 50 K, better than guessing their median and 75% in order). So did an earlier version, whose cases guided its changes. It ran at its own doses, on flat faces, and is fitted to no case, but wasn't built blind to any. Growth counted, self-limited or not, at any temperature that the paper tried, unless one foreign solid stayed favoured. The figures are rev-vdW-DF2's. Its new cases are too few for a pass. Of 6 processes that grew the metal, it grew it in 3, but all of those are just old cases with one more dose. In 6 that grew an oxide or a nitride, it grew no metal, but nothing else either. For 7 precursors, its temperatures of decomposition were a mean 219 K from the published ones (42% of the absolute temperature; +162 K with its sign), or 120 K (23%; +40 K) if their carbon can become graphite, against 85 K for guessing their median. Many of the published ones are only upper bounds, and one is disputed. On the old cases, which are no test of the changes, it grew the metal in 19 of the 24 that did (RPBE in 4, and rev-vdW-DF2 in 2 if every adsorbate crowds every other), and wrongly in 3 of the 11 that didn't. It was off by 78 K (16%; +58 K) in 18 lowest reported temperatures of growth, against 47 K for guessing, and by 267 K (50%; +255 K) in 8 of decomposition, or 126 K (24%; +37 K) with graphite, against 86 K. Temperatures outside 50 to 650 °C count as those ends, and without graphite 9 of the 15 precursors didn't decompose below 650 °C. Most of the processes that grew the metal burn the ligands of Ru, Rh or Ir, and none confirms the model's growth from a chloride, or of a silicide or an aluminide.", "The model also missed our pass mark on published processes for Co, Cu, Ni, Pt, W and four nitrides, with no silicide or aluminide among them. They were listed beforehand, but the model was then changed after runs on closely related cycles, and a few weren't calculated. In rev-vdW-DF2 it grew the metal in 13 of 15 that did (7 if every adsorbate crowds every other, and 4 in RPBE), though two of those were only a Cu precursor's own decomposition. The count stayed at 13 until more of nitrogen's steps were added, which made it 14, but that came after these results had been seen, so the gain is no test. It grew the metal in just 2 of 12 more that had been set aside as poorer tests. It grew a conducting nitride in 2 of 10 that did, and only from 450 °C. Of 28 that gave an oxide, another nitride or nothing, it wrongly grew the conductor in 11 (4 with that crowding), and nothing in 14. With O₂ or O₃ as the only co-reactant, all 12 processes of Co, Cu, Ni and W really gave oxides, but it gave the metal in 7. It was off by a mean 122 K (23% of the absolute temperature; +89 K with its sign) in 11 lowest reported temperatures of growth, most of all on the nitrides, against 79 K for guessing their median. In 11 temperatures of decomposition, many only bounds and none on Cu or Ni, it was off by 264 K (51%; +264 K), or 135 K (26%; +84 K) with graphite, against 66 K. Those figures count as 650 °C the 2 that didn't grow below that, and the 7 that didn't decompose (1 with graphite).", "Against the tabulated enthalpies of 26 whole reactions of 12 precursors (halides, carbonyls and RuO₄), for each molecule of precursor, the mean absolute error was 1.57 eV (47% of the mean size) in rev-vdW-DF2, 1.59 (47%) in r²SCAN+rVV10, 1.94 (57%) in optB88-vdW and 1.76 (52%) in RPBE. Every one was too far uphill in every method, so the methods' spread doesn't show this error. VASP repeated three of them in all but RPBE, and was a further 0.05 to 0.36 eV uphill (2% to 13% of the error). In rev-vdW-DF2, 93 differences between them of over 0.3 eV (5.1 on average) were 15% off, and 95% had the right sign. So rev-vdW-DF2 missed our pass mark (0.5 eV and 15%). For 3 that burn two precursors' ligands, the mean absolute error was 5.53 eV (8.9% of the mean size) in rev-vdW-DF2, 4.46 (7.1%) in r²SCAN+rVV10, 5.67 (9.1%) in optB88-vdW and 4.88 (7.8%) in RPBE. So rev-vdW-DF2 missed our pass mark (the same).", "Against 15 barriers of small molecules on Ru, Rh, Ir and NiAl, derived from measurements (three are those of functionals that match molecular beams, one of them RPBE), the mean absolute error was 0.41 eV (46% of the mean size) in rev-vdW-DF2, 0.50 (55%) in r²SCAN+rVV10, 0.35 (39%) in optB88-vdW and 0.16 (18%) in RPBE. On average rev-vdW-DF2 put the 7 from the gas 0.56 eV (77%) too low, the 5 splittings on the surface 0.29 eV (31%) too low and the 3 recombinations 0.28 eV (22%) too high. In rev-vdW-DF2, 29 differences between them of over 0.2 eV (0.87 on average) were 58% off, and 86% had the right sign. So rev-vdW-DF2 missed our pass mark (0.2 eV and 25%, with differences under 50% off and 85% right in sign). RPBE met it. Trends between faces are barely tested. No measured case had a halogen, a precursor or a large ligand, or was on Mo or a silicide.", "Against 9 binding energies of H, O and small molecules on Ru, Rh and Ir, derived from measurements, the mean absolute error was 0.33 eV (29% of the mean size) in rev-vdW-DF2, 0.49 (43%) in r²SCAN+rVV10, 0.33 (29%) in optB88-vdW and 0.29 (25%) in RPBE. In rev-vdW-DF2, all of them were too strong. RPBE's error is mostly that of NH₃ and two alkanes, which it binds too weakly or not at all. In rev-vdW-DF2, 7 differences between them of over 0.2 eV (0.61 on average) were 25% off, and 100% had the right sign. So rev-vdW-DF2 missed our pass mark (0.2 eV and 25%, with differences under 50% off and 85% right in sign). Trends between faces are barely tested. No measured case had a halogen, a precursor or a large ligand, or was on Mo or a compound."], "this_network": {"fragments": 93, "steps": {"with a saddle": 119, "with no saddle on their lowest proposed path": 3, "with an estimated top": 6}, "layers": 12}, "how_steps_are_given": "Each functional's list is the reaction energy and the barrier (electronic, in eV), and log10 of the rate constant per second at 200, 300 and 400 °C. All are for the bare face, and count from reactants that lie apart, so crowding changes them. A rate is the constant times each reactant's coverage, and a landing's is for one site at its dose's pressure. The bonds and the prefactor are rev-vdW-DF2's, and the prefactor goes with the electronic barrier at 300 °C. The lists of fastest steps rank only scissions, chosen transfers and desorption, and not additions or most other reverse steps, which may be faster.", "cycle": {"simulation": "rev-vdW-DF2's at 325 °C", "outcome": "self-limited growth", "its last cycle's balance for each Ru atom, to two figures, without traces but with side reactions, which an endless supply of gas can make huge": "Ru(EtCp)(dmpd)(g) + 26 H2O(g) → Ru(s) + 12 CO2(g) + 2.3 CO(g) + 36 H2(g)", "route": "One closed route along that cycle's net flows, for one unit of Ru. Others run beside it, so its net reaction needn't be the balance.", "net": {"reaction": "Ru(EtCp)(dmpd)(g) + 28 H2O(g) → Ru(s) + 14 CO2(g) + 38 H2(g)", "electronic energy, and free energy at 200, 300 and 400 °C with each gas at 1 bar, in eV": {"rev-vdW-DF2": [13.63, -4.91, -7.37, -9.93], "r²SCAN+rVV10": [16.76, -1.78, -4.24, -6.81], "optB88-vdW": [12.12, -6.42, -8.88, -11.44], "RPBE": [12.12, -6.41, -8.87, -11.44]}, "agreement": "The functionals agree on the sign at 300 °C, where they differ by up to 4.64 eV, or 63% of its mean size.", "by_other_methods": {"about": "Enthalpy at 298 K, partly from measurement. The gases and the solid's free atoms are in each method, in Gaussians, with rev-vdW-DF2's vibrations. The atoms condense by their elements' measured enthalpies of sublimation (CRC Handbook, 2000), and a compound forms from its elements in rev-vdW-DF2. It has no spin–orbit coupling, whose lowering of a heavy atom would put deposition further downhill. No rate or simulation uses it. Against the tabulated enthalpies of 12 reductions of gaseous halides and oxides by H₂, the mean absolute error was 0.46 eV (20% of the mean size) in ωB97M-V, 0.55 (23%) in ωB97M(2) and 0.35 (15%) in CCSD(T). So ωB97M-V missed our pass mark (0.5 eV and 15%). On the 26 reactions by which the slabs' methods were checked, the mean absolute error was 0.72 eV (21% of the mean size) in ωB97M-V, 0.85 (25%) in ωB97M(2) and 0.32 (9.4%) in CCSD(T). On the 3 that burn ligands, the mean absolute error was 1.68 eV (2.7% of the mean size) in ωB97M-V, 1.68 (2.7%) in ωB97M(2) and 0.32 (2.1%) in CCSD(T) (on the 1 that gave a value). No scored case had Rh or Ir.", "enthalpy_at_25_°C_eV": {"CCSD(T)": 12.65, "ωB97M-V": 12.31, "ωB97M(2)": 11.98}}}, "doses": [{"dose": "Ru(EtCp)(dmpd)", "sum": "Ru(EtCp)(dmpd)(g) → Ru(s) + CCHCHC* + 9 H2(g) + 10 C*", "steps": [{"step": "Ru(EtCp)(dmpd)(g) → Ru(EtCp)(dmpd)*", "rev-vdW-DF2": [-1.8, 0.0, 3.7, 3.6, 3.6], "r²SCAN+rVV10": [-2.29, 0.0, 3.7, 3.6, 3.6], "optB88-vdW": [-1.74, 0.0, 3.7, 3.6, 3.6], "RPBE": [0.75, 0.75, -8.8, -7.5, -6.5]}, {"step": "Ru(EtCp)(dmpd)* → Ru(cyclo[C(CHCH3)CHCHCHCH])(dmpd)* + H*", "rev-vdW-DF2": [-3.06, 0.34, 10.5, 10.9, 11.2], "r²SCAN+rVV10": [-3.33, 0.36, 10.3, 10.8, 11.1], "optB88-vdW": [-2.86, 0.5, 8.8, 9.5, 10.0], "RPBE": [-1.83, 0.3, 10.9, 11.2, 11.5], "bonds_at_the_saddle": "C–H 1.47 Å", "log10_prefactor": 13.9}, {"step": "Ru(cyclo[C(CHCH3)CHCHCHCH])(dmpd)* → Ru(dmpd)* + cyclo[C(CHCH3)CHCHCHCH]*", "rev-vdW-DF2": [-1.03, 0.37, 9.7, 10.2, 10.6], "r²SCAN+rVV10": [-1.13, 9.2, 9.8, 10.2], "optB88-vdW": [-0.98, 0.45, 8.8, 9.4, 9.9], "RPBE": [-1.15, 9.2, 9.8, 10.2], "bonds_at_the_saddle": "Ru–C 2.52 Å", "log10_prefactor": 13.4}, {"step": "Ru(dmpd)* → Ru* + dmpd*", "note": "Its lowest proposed path had no saddle. Any further barrier is the height of a pose on that path over the lowest one.", "rev-vdW-DF2": [-0.09, 9.2, 9.9, 10.4], "r²SCAN+rVV10": [-0.05, 0.47, 8.6, 9.4, 9.9], "optB88-vdW": [0.02, 0.47, 8.7, 9.4, 10.0], "RPBE": [0.01, 0.58, 7.5, 8.4, 9.1], "log10_prefactor": 13.5}, {"step": "dmpd* → CH3C(CH2)CC(CH2)CH3* + H*", "rev-vdW-DF2": [0.29, 11.2, 11.5, 11.8], "r²SCAN+rVV10": [-0.45, 0.31, 10.9, 11.4, 11.7], "optB88-vdW": [-0.39, 0.34, 10.7, 11.2, 11.5], "RPBE": [-0.42, 0.33, 10.8, 11.2, 11.6], "bonds_at_the_saddle": "C–H 1.63 Å", "log10_prefactor": 14.1}, {"step": "CH3C(CH2)CC(CH2)CH3* → CH3C(CH)CC(CH2)CH3* + H*", "rev-vdW-DF2": [-0.51, 0.24, 11.6, 11.9, 12.2], "r²SCAN+rVV10": [-0.66, 0.24, 11.6, 11.9, 12.1], "optB88-vdW": [-0.36, 0.27, 11.3, 11.7, 11.9], "RPBE": [-0.45, 0.27, 11.3, 11.7, 11.9], "bonds_at_the_saddle": "C–H 1.58 Å", "log10_prefactor": 14.0}, {"step": "CH3C(CH)CC(CH2)CH3* → CH3C(CH)CC(CH)CH3* + H*", "rev-vdW-DF2": [-0.42, 0.43, 10.0, 10.7, 11.1], "r²SCAN+rVV10": [-0.48, 0.47, 9.6, 10.3, 10.8], "optB88-vdW": [-0.37, 0.46, 9.7, 10.4, 10.9], "RPBE": [0.5, 9.3, 10.1, 10.6], "bonds_at_the_saddle": "C–H 1.54 Å", "log10_prefactor": 14.5}, {"step": "CH3C(CH)CC(CH)CH3* → CH3C(C)CC(CH)CH3* + H*", "rev-vdW-DF2": [-0.3, 0.63, 8.2, 9.1, 9.8], "r²SCAN+rVV10": [-0.34, 0.67, 7.8, 8.8, 9.5], "optB88-vdW": [-0.24, 0.67, 7.7, 8.8, 9.5], "RPBE": [-0.24, 0.7, 7.4, 8.5, 9.3], "bonds_at_the_saddle": "C–H 1.66 Å", "log10_prefactor": 14.7}, {"step": "cyclo[C(CHCH3)CHCHCHCH]* → cyclo[C(CHCH2)CHCHCHCH]* + H*", "rev-vdW-DF2": [-0.44, 0.32, 10.7, 11.1, 11.4], "r²SCAN+rVV10": [-0.5, 0.31, 10.8, 11.2, 11.5], "optB88-vdW": [-0.39, 9.7, 10.3, 10.7], "RPBE": [-0.25, 0.45, 9.3, 9.9, 10.4], "bonds_at_the_saddle": "C–H 1.48 Å", "log10_prefactor": 13.9}, {"step": "cyclo[C(CHCH2)CHCHCHCH]* → cyclo[C(CHCH)CHCHCHCH]* + H*", "rev-vdW-DF2": [-0.28, 0.42, 9.8, 10.4, 10.8], "r²SCAN+rVV10": [-0.37, 0.43, 9.7, 10.3, 10.8], "optB88-vdW": [-0.18, 0.47, 9.3, 10.0, 10.5], "RPBE": [-0.22, 0.47, 9.3, 10.0, 10.5], "bonds_at_the_saddle": "C–H 1.63 Å", "log10_prefactor": 14.1}, {"step": "CH3C(C)CC(CH)CH3* → CH3C(C)CH* + CH3CC*", "rev-vdW-DF2": [-0.5, 0.79, 5.6, 7.0, 8.0], "r²SCAN+rVV10": [-0.58, 0.81, 5.4, 6.8, 7.8], "optB88-vdW": [0.89, 4.6, 6.1, 7.2], "RPBE": [-0.58, 0.91, 4.3, 5.9, 7.1], "bonds_at_the_saddle": "C–C 1.92 Å", "log10_prefactor": 13.9}, {"step": "cyclo[C(CHCH)CHCHCHCH]* → cyclo[C(CHC)CHCHCHCH]* + H*", "rev-vdW-DF2": [-0.42, 0.4, 10.0, 10.6, 11.0], "r²SCAN+rVV10": [-0.48, 0.4, 10.1, 10.6, 11.0], "optB88-vdW": [-0.33, 0.46, 9.3, 10.0, 10.5], "RPBE": [-0.38, 0.44, 9.5, 10.2, 10.7], "bonds_at_the_saddle": "C–H 1.61 Å", "log10_prefactor": 14.1}, {"step": "cyclo[C(CHC)CHCHCHCH]* → CHCHCHCHCCHC*", "rev-vdW-DF2": [0.11, 0.82, 5.0, 6.3, 7.3], "r²SCAN+rVV10": [0.05, 0.84, 4.7, 6.1, 7.1], "optB88-vdW": [0.16, 0.9, 4.1, 5.6, 6.7], "RPBE": [0.21, 0.91, 4.0, 5.5, 6.6], "bonds_at_the_saddle": "C–C 1.87 Å", "log10_prefactor": 13.5}, {"step": "CHCHCHCHCCHC* → CCHCHCHCCHC* + H*", "rev-vdW-DF2": [-0.68, 0.22, 12.1, 12.4, 12.6], "r²SCAN+rVV10": [-0.8, 0.2, 12.4, 12.6, 12.7], "optB88-vdW": [-0.57, 0.32, 11.0, 11.5, 11.8], "RPBE": [-0.68, 0.25, 11.8, 12.1, 12.3], "bonds_at_the_saddle": "C–H 1.46 Å", "log10_prefactor": 14.3}, {"step": "CCHCHCHCCHC* → CCHCCHCHCC* + H*", "rev-vdW-DF2": [0.11, 0.89, 5.3, 6.7, 7.8], "r²SCAN+rVV10": [0.07, 0.88, 5.4, 6.8, 7.8], "optB88-vdW": [0.15, 0.95, 4.7, 6.2, 7.3], "RPBE": [0.16, 0.98, 4.3, 5.9, 7.0], "bonds_at_the_saddle": "C–H 1.69 Å", "log10_prefactor": 14.5}, {"step": "CCHCCHCHCC* → CHCCHCHCC* + C*", "rev-vdW-DF2": [-0.64, 0.95, 3.9, 5.6, 6.8], "r²SCAN+rVV10": [-0.74, 0.95, 3.9, 5.6, 6.8], "optB88-vdW": [-0.55, 1.06, 2.8, 4.7, 6.0], "RPBE": [-0.55, 0.97, 3.7, 5.4, 6.6], "bonds_at_the_saddle": "C–C 1.79 Å", "log10_prefactor": 13.9}, {"step": "CHCCHCHCC* → CCHCHCC* + CH*", "rev-vdW-DF2": [-0.53, 0.98, 3.7, 5.5, 6.8], "r²SCAN+rVV10": [-0.61, 1.02, 3.3, 5.2, 6.5], "optB88-vdW": [-0.51, 1.03, 3.2, 5.0, 6.4], "RPBE": [-0.65, 0.9, 4.6, 6.2, 7.4], "bonds_at_the_saddle": "C–C 1.86 Å", "log10_prefactor": 14.1}, {"step": "CH3C(C)CH* → CH3CC* + CH*", "rev-vdW-DF2": [-0.68, 0.59, 7.0, 8.0, 8.8], "r²SCAN+rVV10": [-0.74, 0.63, 6.6, 7.7, 8.5], "optB88-vdW": [-0.68, 0.64, 6.5, 7.6, 8.4], "RPBE": [-0.66, 0.66, 6.3, 7.4, 8.2], "bonds_at_the_saddle": "C–C 1.84 Å", "log10_prefactor": 13.2}, {"step": "CCHCHCC* → CCHCHC* + C*", "rev-vdW-DF2": [-1.15, 0.76, 5.2, 6.5, 7.5], "r²SCAN+rVV10": [-1.35, 0.71, 5.7, 7.0, 7.9], "optB88-vdW": [-0.95, 0.93, 3.5, 5.1, 6.3], "RPBE": [-0.91, 0.91, 3.6, 5.2, 6.4], "bonds_at_the_saddle": "C–C 1.83 Å", "log10_prefactor": 13.3}, {"step": "CH3CC* → CH3C* + C*", "times": "2", "rev-vdW-DF2": [-0.88, 0.58, 7.5, 8.5, 9.3], "r²SCAN+rVV10": [-1.04, 0.55, 7.8, 8.8, 9.5], "optB88-vdW": [-0.75, 0.69, 6.4, 7.6, 8.5], "RPBE": [-0.71, 0.67, 6.7, 7.8, 8.7], "bonds_at_the_saddle": "C–C 1.88 Å", "log10_prefactor": 13.7}, {"step": "CH3C* → CH2C* + H*", "times": "2", "rev-vdW-DF2": [0.04, 0.61, 7.1, 8.0, 8.7], "r²SCAN+rVV10": [-0.03, 0.6, 7.2, 8.1, 8.8], "optB88-vdW": [0.12, 0.67, 6.4, 7.5, 8.2], "RPBE": [0.21, 0.72, 5.9, 7.1, 7.9], "bonds_at_the_saddle": "C–H 1.66 Å", "log10_prefactor": 13.4}, {"step": "CH2C* → CHC* + H*", "times": "2", "rev-vdW-DF2": [-0.31, 0.39, 10.2, 10.7, 11.1], "r²SCAN+rVV10": [0.37, 10.4, 10.9, 11.2], "optB88-vdW": [-0.2, 0.46, 9.4, 10.0, 10.5], "RPBE": [-0.21, 0.46, 9.4, 10.1, 10.5], "bonds_at_the_saddle": "C–H 1.52 Å", "log10_prefactor": 14.1}, {"step": "CHC* → CH* + C*", "times": "2", "rev-vdW-DF2": [-1.05, 0.52, 7.7, 8.6, 9.2], "r²SCAN+rVV10": [-1.2, 0.52, 7.7, 8.6, 9.2], "optB88-vdW": [-0.97, 0.58, 7.0, 8.1, 8.8], "RPBE": [-0.96, 0.55, 7.3, 8.3, 9.0], "bonds_at_the_saddle": "C–C 1.92 Å", "log10_prefactor": 13.2}, {"step": "CH* → C* + H*", "times": "4", "rev-vdW-DF2": [-0.12, 0.9, 5.1, 6.6, 7.6], "r²SCAN+rVV10": [-0.23, 0.88, 5.3, 6.8, 7.8], "optB88-vdW": [-0.03, 1.01, 4.0, 5.7, 6.8], "RPBE": [-0.03, 0.97, 4.4, 6.0, 7.1], "bonds_at_the_saddle": "C–H 1.47 Å", "log10_prefactor": 14.5}, {"step": "2 H* → H2*, with no saddle by assumption", "times": "9", "note": "Many starts of H2* fell apart as they relaxed on the learned potential PET-MAD, so the simulation lets it split and rejoin with no saddle, beside any path that has one. DFT didn't test that.", "reaction_energy_eV": {"rev-vdW-DF2": 0.81, "r²SCAN+rVV10": 0.92, "optB88-vdW": 0.74, "RPBE": 0.74}}, {"step": "H2* → H2(g)", "times": "9", "rev-vdW-DF2": [0.53, 0.53, 9.0, 9.9, 10.5], "r²SCAN+rVV10": [0.68, 0.68, 7.4, 8.6, 9.4], "optB88-vdW": [0.47, 0.47, 9.6, 10.4, 10.9], "RPBE": [0.32, 0.32, 11.3, 11.8, 12.1], "log10_prefactor": 14.6}, {"step": "Ru* → Ru(s)", "reaction_energy_eV": {"rev-vdW-DF2": -0.82, "r²SCAN+rVV10": -0.86, "optB88-vdW": -0.75, "RPBE": -0.7}}]}, {"dose": "H2O", "sum": "CCHCHC* + 28 H2O(g) + 10 C* → 14 CO2(g) + 29 H2(g)", "steps": [{"step": "CCHCHC* → 2 CHC*", "rev-vdW-DF2": [0.2, 1.47, -1.1, 1.5, 3.4], "r²SCAN+rVV10": [0.11, 1.52, -1.6, 1.1, 3.0], "optB88-vdW": [0.28, 1.5, -1.4, 1.2, 3.1], "RPBE": [0.21, 1.53, -1.7, 1.0, 2.9], "bonds_at_the_saddle": "C–C 2.02 Å", "log10_prefactor": 14.5}, {"step": "H2O(g) → H2O*", "times": "28", "rev-vdW-DF2": [-0.65, 0.0, 5.3, 5.2, 5.2], "r²SCAN+rVV10": [-0.78, 0.0, 5.3, 5.2, 5.2], "optB88-vdW": [-0.66, 0.0, 5.3, 5.2, 5.2], "RPBE": [-0.26, 0.0, 5.3, 5.2, 5.1]}, {"step": "CHC* → CH* + C*", "times": "2", "values": "as above"}, {"step": "CH* → C* + H*", "times": "2", "values": "as above"}, {"step": "2 H* → H2*, with no saddle by assumption", "times": "29", "values": "as above"}, {"step": "H2* → H2(g)", "times": "29", "values": "as above"}, {"step": "CO2* → CO2(g)", "times": "14", "rev-vdW-DF2": [0.86, 0.86, 7.4, 9.0, 10.1], "r²SCAN+rVV10": [1.14, 1.14, 4.4, 6.5, 8.0], "optB88-vdW": [0.79, 0.79, 8.1, 9.6, 10.6], "RPBE": [-0.15, 0.0, 13.0, 13.1, 13.1], "log10_prefactor": 16.5}, {"step": "H2O* + O* → 2 OH*", "times": "28", "rev-vdW-DF2": [-0.23, 0.38, 8.0, 8.6, 9.0], "r²SCAN+rVV10": [-0.36, 0.35, 8.3, 8.8, 9.2], "optB88-vdW": [-0.21, 0.35, 8.3, 8.8, 9.2], "RPBE": [0.07, 0.53, 6.4, 7.3, 7.9], "bonds_at_the_saddle": "O–H 1.05 Å, H–O 1.48 Å", "log10_prefactor": 11.9}, {"step": "OH* → H* + O*", "times": "56", "rev-vdW-DF2": [-0.59, 0.73, 6.9, 7.9, 8.7], "r²SCAN+rVV10": [-0.61, 0.83, 5.9, 7.1, 8.0], "optB88-vdW": [-0.55, 0.77, 6.4, 7.6, 8.4], "RPBE": [-0.6, 0.74, 6.8, 7.8, 8.6], "bonds_at_the_saddle": "O–H 1.35 Å", "log10_prefactor": 14.4}, {"step": "C* + O* → CO*", "times": "14", "rev-vdW-DF2": [0.78, 2.29, -10.9, -6.7, -3.7], "r²SCAN+rVV10": [0.95, 2.45, -12.6, -8.1, -4.9], "optB88-vdW": [0.69, 2.28, -10.8, -6.6, -3.6], "RPBE": [0.52, 2.25, -10.5, -6.4, -3.4], "bonds_at_the_saddle": "C–O 1.76 Å", "log10_prefactor": 13.4}, {"step": "CO* + O* → CO2*", "times": "14", "rev-vdW-DF2": [1.28, 1.52, -3.3, -0.5, 1.5], "r²SCAN+rVV10": [1.24, 1.58, -4.0, -1.0, 1.0], "optB88-vdW": [1.27, 1.46, -2.7, 0.1, 2.0], "RPBE": [1.4, 1.51, -3.2, -0.4, 1.6], "bonds_at_the_saddle": "C–O 1.68 Å", "log10_prefactor": 12.9}]}]}, "competing_reactions": {"fastest_steps_of_each_reactant_and_ligand": {"Ru(EtCp)(dmpd)*": [{"step": "Ru(EtCp)(dmpd)* → Ru(cyclo[C(CHCH3)CHCHCHCH])(dmpd)* + H*", "values": "as above"}, {"step": "Ru(EtCp)(dmpd)* → Ru(EtCp)* + dmpd*", "note": "Its top isn't a converged saddle, but is held where a learned potential's was.", "rev-vdW-DF2": [-3.43, 0.49, 8.2, 9.0, 9.6], "r²SCAN+rVV10": [-3.63, 0.44, 8.8, 9.5, 10.0], "optB88-vdW": [-3.33, 0.52, 8.0, 8.8, 9.4], "RPBE": [-3.06, 0.54, 7.7, 8.7, 9.3], "log10_prefactor": 13.4}, {"step": "Ru(EtCp)(dmpd)* → Ru(CH3C(CH2)CC(CH2)CH3)(EtCp)* + H*", "rev-vdW-DF2": [-3.09, 0.87, 6.5, 7.9, 8.9], "r²SCAN+rVV10": [-3.3, 0.92, 6.0, 7.5, 8.5], "optB88-vdW": [-2.87, 0.96, 5.6, 7.1, 8.2], "RPBE": [-2.33, 0.74, 7.9, 9.0, 9.8], "bonds_at_the_saddle": "C–H 1.60 Å", "log10_prefactor": 15.5}, {"step": "Ru(EtCp)(dmpd)* → Ru(EtCp)(dmpd)(g)", "rev-vdW-DF2": [1.8, 1.8, -1.7, 1.8, 4.1], "r²SCAN+rVV10": [2.29, 2.29, -6.8, -2.5, 0.5], "optB88-vdW": [1.74, 1.74, -1.1, 2.2, 4.6], "RPBE": [-0.75, 0.0, 13.0, 13.1, 13.1], "log10_prefactor": 17.6}], "H2O*": [{"step": "H2O* → H2O(g)", "rev-vdW-DF2": [0.65, 0.65, 8.6, 9.6, 10.3], "r²SCAN+rVV10": [0.78, 0.78, 7.3, 8.5, 9.4], "optB88-vdW": [0.66, 0.66, 8.5, 9.6, 10.2], "RPBE": [0.26, 0.26, 12.8, 13.1, 13.1], "log10_prefactor": 15.4}, {"step": "H2O* + O* → 2 OH*", "values": "as above"}, {"step": "H2O* → OH* + H*", "rev-vdW-DF2": [-0.82, 0.63, 7.2, 8.0, 8.6], "r²SCAN+rVV10": [-0.97, 0.66, 6.9, 7.8, 8.4], "optB88-vdW": [-0.76, 0.68, 6.7, 7.6, 8.3], "RPBE": [-0.52, 0.87, 4.7, 5.9, 6.8], "bonds_at_the_saddle": "O–H 1.27 Å", "log10_prefactor": 13.6}], "dmpd*": [{"step": "dmpd* → CH3C(CH2)CC(CH2)CH3* + H*", "values": "as above"}], "(EtCp)*": [{"step": "(EtCp)* → cyclo[C(CHCH3)CHCHCHCH]* + H*", "rev-vdW-DF2": [-0.62, 0.0, 13.0, 13.1, 13.1], "r²SCAN+rVV10": [-0.72, 0.0, 13.0, 13.1, 13.1], "optB88-vdW": [-0.56, 0.07, 13.0, 13.1, 13.1], "RPBE": [-0.52, 0.06, 13.0, 13.1, 13.1], "bonds_at_the_saddle": "C–H 1.44 Å", "log10_prefactor": 13.1}, {"step": "(EtCp)* → cyclo[C(CH2CH2)CHCHCHCH]* + H*", "rev-vdW-DF2": [-0.31, 0.46, 9.1, 9.7, 10.1], "r²SCAN+rVV10": [-0.39, 0.47, 9.0, 9.6, 10.1], "optB88-vdW": [-0.23, 0.55, 8.1, 8.9, 9.5], "RPBE": [-0.12, 0.64, 7.1, 8.1, 8.7], "bonds_at_the_saddle": "C–H 1.56 Å", "log10_prefactor": 13.7}]}, "the_precursor_alone": {"about": "One dose and purge of the precursor on the clean face at 400 °C, in rev-vdW-DF2's simulation.", "gases_given_off_less_taken_up_per_nm2": {"H2(g)": 5.0, "Ru(EtCp)(dmpd)(g)": -0.59}, "left_on_each_nm2": {"C*": 4.1, "CCHCHC*": 0.59, "CCHCHCC*": 0.31, "C2*": 0.071}, "one_of_its_routes": "Ru(EtCp)(dmpd)(g) → Ru(s) + CCHCHCC* + CCHCHC* + 8 H2(g) + 5 C*", "steps": [{"step": "Ru(EtCp)(dmpd)(g) → Ru(EtCp)(dmpd)*", "values": "as above"}, {"step": "Ru(EtCp)(dmpd)* → Ru(cyclo[C(CHCH3)CHCHCHCH])(dmpd)* + H*", "values": "as above"}, {"step": "Ru(cyclo[C(CHCH3)CHCHCHCH])(dmpd)* → Ru(dmpd)* + cyclo[C(CHCH3)CHCHCHCH]*", "values": "as above"}, {"step": "Ru(dmpd)* → Ru* + dmpd*", "values": "as above"}, {"step": "dmpd* → CH3C(CH2)CC(CH2)CH3* + H*", "values": "as above"}, {"step": "CH3C(CH2)CC(CH2)CH3* → CH3C(CH)CC(CH2)CH3* + H*", "values": "as above"}, {"step": "CH3C(CH)CC(CH2)CH3* → CH3C(CH)CC(CH)CH3* + H*", "values": "as above"}, {"step": "CH3C(CH)CC(CH)CH3* → CH3C(C)CC(CH)CH3* + H*", "values": "as above"}, {"step": "cyclo[C(CHCH3)CHCHCHCH]* → cyclo[C(CHCH2)CHCHCHCH]* + H*", "values": "as above"}, {"step": "cyclo[C(CHCH2)CHCHCHCH]* → cyclo[C(CHCH)CHCHCHCH]* + H*", "values": "as above"}, {"step": "CH3C(C)CC(CH)CH3* → CH3C(C)CH* + CH3CC*", "values": "as above"}, {"step": "cyclo[C(CHCH)CHCHCHCH]* → cyclo[C(CHC)CHCHCHCH]* + H*", "values": "as above"}, {"step": "cyclo[C(CHC)CHCHCHCH]* → CHCHCHCHCCHC*", "values": "as above"}, {"step": "CHCHCHCHCCHC* → CCHCHCHCCHC* + H*", "values": "as above"}, {"step": "CCHCHCHCCHC* → CCHCCHCHCC* + H*", "values": "as above"}, {"step": "CCHCCHCHCC* → CHCCHCHCC* + C*", "values": "as above"}, {"step": "CHCCHCHCC* → CCHCHCC* + CH*", "values": "as above"}, {"step": "CH3C(C)CH* → CH3CC* + CH*", "values": "as above"}, {"step": "CH3CC* → CH3C* + C*", "times": "2", "values": "as above"}, {"step": "CH3C* → CH2C* + H*", "times": "2", "values": "as above"}, {"step": "CH2C* → CHC* + H*", "times": "2", "values": "as above"}, {"step": "2 CHC* → CCHCHC*", "rev-vdW-DF2": [-0.2, 1.27, -0.8, 1.6, 3.3], "r²SCAN+rVV10": [-0.11, 1.41, -2.3, 0.4, 2.2], "optB88-vdW": [-0.28, 1.22, -0.3, 2.0, 3.6], "RPBE": [-0.21, 1.32, -1.3, 1.1, 2.9], "bonds_at_the_saddle": "C–C 2.02 Å", "log10_prefactor": 12.8}, {"step": "CH* → C* + H*", "times": "2", "values": "as above"}, {"step": "2 H* → H2*, with no saddle by assumption", "times": "8", "values": "as above"}, {"step": "H2* → H2(g)", "times": "8", "values": "as above"}, {"step": "Ru* → Ru(s)", "values": "as above"}]}, "by_thermodynamics": {"about": "Each reactant's most favourable overall reaction by itself or with the film, whatever its rate, among the calculated solids and this network's gases, by rev-vdW-DF2's free energy at 300 °C.", "Ru(EtCp)(dmpd)": {"reaction": "Ru(EtCp)(dmpd)(g) → Ru(s) + 9 C(s) + 5 CH4(g)", "electronic energy, and free energy at 200, 300 and 400 °C with each gas at 1 bar, in eV": {"rev-vdW-DF2": [-5.27, -7.92, -8.41, -8.88], "r²SCAN+rVV10": [-5.35, -8.01, -8.5, -8.97], "optB88-vdW": [-5.42, -8.07, -8.56, -9.03], "RPBE": [-4.61, -7.27, -7.76, -8.23]}, "agreement": "The functionals agree on the sign at 300 °C, where they differ by up to 0.80 eV, or 10% of its mean size."}, "H2O": "none"}, "decomposition_in_the_gas": {"method": "Single points in Gaussian bases in our DFT code, on PBE0-D3(BJ) structures, for the single steps that a search with the learned potential OrbMol-v2 found likeliest. Saddles have transition-state theory's rates, and bonds that break without one a ceiling, from rejoining at every collision. The rates are for 10 Pa of the vapour in 100 Pa of N2, and are forward ones alone, so less is lost where the products rejoin. Surfaces, chains and routes of several steps aren't counted, and can be far faster. Against 5 measured rates of silanes' and aluminium alkyls' eliminations at high pressure, the rates were off by a mean factor of 18.1 in ωB97M-V, 19.8 in PBE0-D3(BJ) and 86.0 in r²SCAN-D4. As free-energy barriers, in ωB97M-V, 8 differences between them of over 0.2 eV (0.68 on average) were 29% off, and 100% had the right sign. So ωB97M-V missed our pass mark (tenfold, with differences under 50% off and 85% right in sign). No transition metal's rate was checked, nor the slowing at low pressure. These rates aren't in the simulation.", "Ru(EtCp)(dmpd)": {"fastest_at_400_°C": "Ru(EtCp)(dmpd) → Ru(cyclo[C(CH2)CHCHCHCH])(dmpd) + CH3", "log10 of a ceiling on the calculated channels' forward rate per second at 200, 300 and 400 °C": {"ωB97M-V": [-18.6, -11.9, -7.2], "PBE0-D3(BJ)": [-16.9, -10.5, -6.0], "r²SCAN-D4": [-13.4, -7.6, -3.6], "ωB97M(2)": [-18.8, -12.1, -7.4]}}, "H2O": {"fastest_at_400_°C": "H2O → OH + H", "log10 of a ceiling on the calculated channels' forward rate per second at 200, 300 and 400 °C": {"ωB97M-V": [-45.4, -36.0, -29.4], "PBE0-D3(BJ)": [-44.1, -35.0, -28.5], "r²SCAN-D4": [-44.1, -34.9, -28.5], "ωB97M(2)": [-45.7, -36.3, -29.6], "CCSD(T)": [-45.7, -36.3, -29.6]}}}}, "simulated_growth": {"about": "Simulated every 25 °C. Growth is the metal's atoms a nm² in the last cycle, and counts from 0.15. It's unlimited, as in chemical vapour deposition, if it's over 30 or if a dose of the precursor by itself still deposits over a quarter as much after 200 to 1,900 s of it, on the shared steps, which lack any traps or routes that this cycle's add. That deposit may then still be changing, by tenfold or more. What one reactant deposits otherwise is named at about that share, and etching is a net loss of the metal. Such rates assume an endless supply of gas. Self-limited growth needn't be saturated, since the cycle may clear the residues that stop a reactant by itself. A window is where growth is self-limited, the metal's share of the deposit is within 9 at.% of the film's, the precursor doesn't go on depositing with its residues, and no foreign solid is named. One is named only if it's favoured at the end of every dose (in unlimited growth, of the precursor's), among the elements and the incomplete set of compounds, nearly all binary, that were calculated. The face also has to hold over one atom a nm² of each of its foreign elements, even if only in whole ligands, so a solid may be favoured within a window too. Of several, the one that gains most for each of its atoms is named, though another may be more stable. All four functionals put every checked deposition from a halide, a carbonyl or RuO4 too far uphill, by about half of its enthalpy's mean size, so a lack of growth, or etching, may be false even where they agree.", "doubt": "The precursor's carbon has no sink in the model's main runs, so any that stays shuts the face, and limits the growth by assumption. A lack of deposition by the precursor alone, or a window's upper end, is therefore no sign that it's stable. In the other limit, if its carbon can also become graphite with no barrier, which may be too easy, the precursor alone first goes on depositing at 300 °C in rev-vdW-DF2. Only bare C atoms and chains become graphite, so any other fragments can jam the face, and delay that by over 100 K. Whether rev-vdW-DF2 has a window rests on which adsorbates are assumed to crowd each other.", "rev-vdW-DF2": {"outcomes": {"50 to 200 °C": "no growth of Ru, with solid C favoured", "225 °C": "no growth of Ru, with solid RuO2 favoured", "250 to 650 °C": "self-limited growth"}, "°C": [100, 150, 200, 250, 300, 350, 400], "Ru in a cycle": [0, 0, 0, 0.24, 0.69, 0.79, 0.83], "Ru from the precursor alone, with no sink for its carbon": [0, 0, 0, 0, 0, 0, 0], "Ru from the precursor alone, if its residues can form solids, and its carbon graphite, with no barrier": [0, 0.03, 0, 0, 0.2, 5.8, 49], "C left in broken ligands by its first dose": [18, 17, 14, 11, 9.8, 8.9, 8.3], "at_225_°C_where_the_cycles_give_no_growth": {"left_on_each_nm2": {"O*": 11, "CCHCHC*": 4.2, "CCHCHCCHC*": 0.17}, "most_limiting_step": "CCHCHC* → 2 CHC*, in the dose and purge of H2O. Its barrier on the bare face is 1.47 eV. Made ten times faster both ways, it raises the growth a few cycles later from 0.00026 to 0.002, the most of 38 tried that pile up no residue. Over the last 20 of 200 more cycles the mean growth is 0.002 with that haste, and 0.00026 without."}}, "r²SCAN+rVV10": {"outcomes": {"50 to 200 °C": "no growth of Ru, with solid C favoured", "225 to 275 °C": "no growth of Ru, with solid RuO2 favoured", "300 to 650 °C": "self-limited growth"}, "°C": [100, 150, 200, 250, 300, 350, 400], "Ru in a cycle": [0, 0, 0, 0, 0.52, 1.1, 1.2], "Ru from the precursor alone, with no sink for its carbon": [0, 0, 0, 0, 0, 0, 0], "Ru from the precursor alone, if its residues can form solids, and its carbon graphite, with no barrier": [0, 0, 0, 0, 0, 0.57, 5.5], "C left in broken ligands by its first dose": [19, 20, 18, 17, 15, 14, 13], "at_275_°C_where_the_cycles_give_no_growth": {"left_on_each_nm2": {"O*": 11, "CCHCHC*": 4.3, "CCHCHCCHC*": 0.067}, "most_limiting_step": "CCHCHC* → 2 CHC*, in the dose and purge of H2O. Its barrier on the bare face is 1.52 eV. Made ten times faster both ways, it raises the growth a few cycles later from 0.0012 to 0.08, the most of 38 tried that pile up no residue. Over the last 20 of 200 more cycles the mean growth is 0.079 with that haste, and 0.0012 without."}}, "optB88-vdW": {"outcomes": {"50 to 175 °C": "no growth of Ru, with solid C favoured", "200 °C": "no growth of Ru", "225 to 650 °C": "self-limited growth"}, "°C": [100, 150, 200, 250, 300, 350, 400], "Ru in a cycle": [0.0069, 0, 0.05, 0.6, 0.63, 0.65], "Ru from the precursor alone, with no sink for its carbon": [0, 0, 0, 0, 0, 0, 0], "Ru from the precursor alone, if its residues can form solids, and its carbon graphite, with no barrier": [0, 0, 0, 0, 1.8, 8.3, 110], "still_changing_in_the_last_cycle": "125 °C", "C left in broken ligands by its first dose": [18, 16, 14, 11, 8.1, 6.9, 6.3], "at_200_°C_where_the_cycles_give_no_growth": {"left_on_each_nm2": {"O*": 10, "CCHCHC*": 3.7, "C*": 0.39, "CCHCHCCHC*": 0.15}, "most_limiting_step": "CH* + O* → HCO*, in the dose and purge of Ru(EtCp)(dmpd). Its barrier on the bare face is 1.81 eV. Made ten times faster both ways, it raises the growth a few cycles later from 0.05 to 0.11, the most of 39 tried that pile up no residue. Over the last 20 of 200 more cycles the mean growth is 0.17 with that haste, and 0.049 without."}}, "RPBE": {"outcomes": {"50 to 650 °C": "no growth of Ru"}, "°C": [100, 150, 200, 250, 300, 350, 400], "Ru in a cycle": [0, 0, 0, 0, 0, 0, 0], "Ru from the precursor alone, with no sink for its carbon": [0, 0, 0, 0, 0, 0, 0], "Ru from the precursor alone, if its residues can form solids, and its carbon graphite, with no barrier": [0, 0, 0, 0, 0, 0, 0], "C left in broken ligands by its first dose": [0, 0, 0, 0, 0, 0, 0], "at_400_°C_where_the_cycles_give_no_growth": {"left_on_each_nm2": {"O*": 8.8}, "most_limiting_step": "Ru(EtCp)(dmpd)* → Ru(cyclo[C(CHCH3)CHCHCHCH])(dmpd)* + H*, in the dose and purge of Ru(EtCp)(dmpd). Its barrier on the bare face is 0.30 eV. Made ten times faster both ways, it raises the growth a few cycles later from 2.3e-07 to 1.8e-06, the most of 35 tried that pile up no residue. Over the last 20 of 200 more cycles the mean growth is 1.8e-06 with that haste, and 2.3e-07 without."}}, "rev-vdW-DF2, if every adsorbate crowds every other": {"50 to 300 °C": "no growth of Ru, with solid C favoured", "325 °C": "no growth of Ru", "350 to 525 °C": "no growth of Ru, with solid RuO2 favoured", "550 to 650 °C": "no growth of Ru"}}, "one_simulated_cycle": {"about": "Cycle 6 of rev-vdW-DF2's simulation at 325 °C, on each nm². Only the largest amounts are given.", "doses": [{"dose": "Ru(EtCp)(dmpd)", "gases_given_off_less_taken_up": {"H2(g)": 5.9, "CO(g)": 1.7, "CO2(g)": 1.5, "Ru(EtCp)(dmpd)(g)": -0.76, "H2O(g)": 0.7}, "left_after_its_purge": {"O*": 4.9, "C*": 3.6, "CCHCHC*": 0.79, "CCHCHCCHC*": 0.094}}, {"dose": "H2O", "gases_given_off_less_taken_up": {"H2(g)": 21, "H2O(g)": -20, "CO2(g)": 7.3}, "left_after_its_purge": {"O*": 10}}]}, "simulated_window_up_to_400_°C": {"rev-vdW-DF2": "250 to 400 °C", "r²SCAN+rVV10": "300 to 400 °C", "optB88-vdW": "225 to 400 °C", "RPBE": "none", "agreement": "The functionals disagree on whether there is one.", "rev-vdW-DF2, if every adsorbate crowds every other": "none", "what the precursor's own deposition leaves of each window if its carbon can also become graphite with no barrier": {"rev-vdW-DF2": "250 to 275 °C", "r²SCAN+rVV10": "300 to 325 °C", "optB88-vdW": "225 to 275 °C"}, "caveat": "Within rev-vdW-DF2's window, a long dose of the precursor by itself favours solid C. It might go on decomposing on that solid, which the model can't show, so a real window may end far lower.", "solids_within_a_cycle": "At 325 °C rev-vdW-DF2 favours solid C after Ru(EtCp)(dmpd), by 0.43 eV an atom; and RuO2 after H2O, by 0.10 eV an atom. The model keeps such atoms on top, for another dose to remove, so a real film may be less pure, or that solid."}}